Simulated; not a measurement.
{"capacitor": "A film of wurtzite Al₀.₆₇Sc₀.₃₃N (0001), 8 cation planes thick, at the polar bulk's lattice, between Ti-ended TiN(111) electrodes, with Al in place of the metal of the electrode's first plane at the top face", "model": "It's a periodic stack at 0 K, which starts as one domain with abrupt, coherent interfaces, though the search may move their outermost anions. One slab of the electrode joins the film's top to the next image's bottom, which shorts the capacitor. The cell's area is 27.6 Å², each plane has 3 of the film's cations, and the electrodes are strained onto it. The alloy is one ordered arrangement, with the same composition in every layer, and its rarer cations in zigzag chains of neighbours across the film, so its gap can differ from a random alloy's. Unless a change is named, the film starts stoichiometric, in whole bilayers. Polarisation is counted from the flat, layered form's, so it points to the metal-polar face.", "method": "Plane-wave PAW DFT in VASP 6.6.1 at 520 eV, with 6 irreducible k-points, Gaussian smearing of 0.15 eV and no spin. For each face the learned potential PET-MAD proposed structures, from a basin-hopping search of the registry and the outermost atoms' places, at one orientation of the electrode. Where it found several low ones, they were ranked by three DFT steps each, in a film of 6 cation planes whose middle was held as in the bulk. The whole stack's atoms and its third cell vector were then relaxed in r²SCAN+rVV10, with PET-MAD proposing the steps. Every other method is a single point on that structure. A barrier is the distance from the Fermi level to the film's band edge, extrapolated to its outermost cations along the straight line of the electrostatic potential at its middle's atoms, whose slope is the field. In a polar (001) fluorite that line is fitted with a tail from each face, which falls to 31% a plane, so its field is the one that the middle would have without the faces' distortions. r²SCAN+rVV10's edges are those of a crystal that repeats the film's middle, on a Γ-centred mesh and without spin–orbit coupling. Each other method's edges are those, moved by its difference from r²SCAN+rVV10 in the bulk. r²SCAN+rVV10, PBEsol, LDA and RPBE, whose gaps are too small, are each self-consistent in the whole stack, as is TASK, whose gap is wider. The values with HSE06's edges keep r²SCAN+rVV10's potential and Fermi level in the stack. The polarisation is the Berry phase of the crystal that repeats the middle, and the displacement field adds the electrons' response to the film's field, by PBEsol's optical permittivity. A layer's offset is null where it lacks a fifth or more of the bulk's anions. A contact is a pair within 1.2 times the sum of its covalent radii, and isn't a bond where anions lie between two metals.", "known_errors": "These ideal interfaces miss our marks against measured ones, which are rough, oxidised and full of defects. Our 52 barriers with HSE06's edges are a mean of 0.6 eV (28%) off, counting three that we couldn't calculate as wholly wrong, and their changes between electrodes 0.47 eV (94%), with 71% of signs right. In GaN the Fermi level always came out too near the valence band, by up to 1.2 eV. In our own tests, HSE06 in the whole stack differed from its edges alone by a mean of 0.15 eV, and by up to 0.7 (25%). An electrode twice as thick moved two stacks' barriers by up to 0.07 eV (3%), and Quantum ESPRESSO matched VASP's PBEsol barriers to a mean of 0.01 eV (under 1%). The barriers' changes on switching also miss our mark. Eight are a mean of 0.7 eV (130%) from measured ones, which is worse than guessing no change. SrRuO₃'s screening length on BaTiO₃ is 2.1 and 3.4 times two measured ones. An electrode twice as thick moved two stacks' changes by 0.05 eV (14 and 10%). The four built-in voltages that we checked against measurements were a mean of 1.3 V (about 190%) off, and two had the wrong sign. These energies have no measured values to be checked against. Faces of nearly the same energy can have very different barriers, and the search can miss a lower one. Between HfO₂, Hf₀.₅Zr₀.₅O₂ and ZrO₂ on one electrode, beyond the usual shift between those films, 30% of the barriers differed by over 0.25 eV (14% of their mean), and the worst by 2.5 eV, which can reverse the change on switching. So such a difference may come from the face that was found, and not from the film or electrode.", "doubts": ["The electrode is strained by up to 5.6%.", "Some of these results are doubtful; see the notes after them."], "the_film's_bulk": {"lattice": "stress-free", "atoms_in_its_cell": 12, "that_cell's_r²SCAN+rVV10_edges_A": [5.636, 5.657, 4.96], "angles_deg": [90.0, 90.0, 119.9], "gaps_eV": {"r²SCAN+rVV10": 3.28, "PBEsol": 2.8, "LDA": 2.75, "RPBE": 2.94, "TASK": 3.93, "HSE06": 4.2}, "the_polar_phase's_r²SCAN+rVV10_polarisation_across_the_film_uC_per_cm2": 106.3, "its_PBEsol_optical_permittivity": 5.7}, "the_electrodes": {"crystal": "rock-salt TiN", "face": "Ti-ended TiN(111)", "r²SCAN+rVV10_bulk_a_b_c_A": [4.222, 4.222, 4.222], "principal_strains_to_fit_the_film_percent": [-5.1, -5.6], "atomic_planes": 7, "atoms_in_its_first_plane": {"Ti": 4}}, "on_switching": {"about": "Each polarity has its own lowest interfaces, so these include any change in their bonding or registry, which a real electrode may not follow. The effective screening length is ε₀ times the barrier's change over the displacement field's, and is negative where that bonding outweighs the imperfect screening.", "the_bottom_electrode": {"electron_barrier_with_the_polarisation_pointing_away_less_towards_it_eV": {"r²SCAN+rVV10": -1.05, "PBEsol": -0.95, "LDA": -0.92, "RPBE": -0.98, "TASK": -1.14, "the_methods_agree_in_sign": "yes", "PBEsol_on_a_finer_k-mesh": -0.96}, "r²SCAN+rVV10_effective_screening_length_A": -0.041}, "the_top_electrode": {"electron_barrier_with_the_polarisation_pointing_away_less_towards_it_eV": {"r²SCAN+rVV10": -1.07, "PBEsol": -0.96, "LDA": -0.94, "RPBE": -0.98, "TASK": -1.18, "the_methods_agree_in_sign": "yes", "PBEsol_on_a_finer_k-mesh": -0.96}, "r²SCAN+rVV10_effective_screening_length_A": -0.041}, "built-in_voltage_as_the_top's_electron_barrier_less_the_bottom's_interpolated_to_no_displacement_field_V": {"the_methods_agree_in_sign": "too close to tell"}, "mean_of_the_two_electron_barriers_upwards_less_downwards_eV": {"r²SCAN+rVV10": 0.01, "PBEsol": 0.0, "LDA": 0.01, "RPBE": 0.0, "TASK": 0.02, "the_methods_agree_in_sign": "too close to tell"}, "energy_polarised_upwards_less_downwards_J_per_m2": {"r²SCAN+rVV10": -1.12, "PBEsol": -1.26, "LDA": -1.32, "RPBE": -1.26, "the_methods_agree_in_sign": "yes", "PBEsol_on_a_finer_k-mesh": -1.25}, "r²SCAN+rVV10_voltage_on_the_top_electrode_that_would_make_both_equally_stable_to_first_order_V": 0.49}, "what_the_change_does": {"about": "These are against the same capacitor with no change. The changed face was searched afresh, so they include any change in its reconstruction or registry, which can outweigh a small change's own effect.", "without_the_change": "It stays polar, with 106% of the bulk's polarisation across its middle.", "polarised_upwards": {"outcome": "It stays polar, with 105% of the bulk's polarisation across its middle.", "shift_of_the_top's_electron_barrier_eV": {"r²SCAN+rVV10": -0.14, "PBEsol": -0.18, "LDA": -0.18, "RPBE": -0.17, "TASK": -0.02, "the_methods_agree_in_sign": "too close to tell"}}, "polarised_downwards": {"outcome": "It stays polar, with 105% of the bulk's polarisation across its middle.", "shift_of_the_top's_electron_barrier_eV": {"the_methods_agree_in_sign": "yes"}}}, "polarised_upwards": {"outcome": "It stays polar, with 105% of the bulk's polarisation across its middle.", "between_the_outermost_cation_planes_A": 17.46, "barriers_at_the_bottom_and_top_eV": {"HSE06's edges on r²SCAN+rVV10's line-up": {"for_electrons": [1.01, 1.98], "for_holes": [3.29, 2.31]}, "r²SCAN+rVV10": {"for_electrons": [0.67, 1.65], "for_holes": [2.71, 1.73]}, "PBEsol": {"for_electrons": [0.49, 1.32], "for_holes": [2.4, 1.57]}, "LDA": {"for_electrons": [0.46, 1.27], "for_holes": [2.38, 1.57]}, "RPBE": {"for_electrons": [0.57, 1.46], "for_holes": [2.47, 1.58]}, "TASK": {"for_electrons": [0.92, 2.09], "for_holes": [3.1, 1.93]}, "PBEsol_on_a_finer_k-mesh": {"for_electrons": [0.49, 1.33], "for_holes": [2.4, 1.56]}}, "upward_field_in_the_film_MV_per_cm": {"r²SCAN+rVV10": 5.6, "PBEsol": 4.8, "LDA": 4.6, "RPBE": 5.1, "TASK": 6.7}, "r²SCAN+rVV10_in_the_middle": {"upward_polarisation_of_its_structure_at_no_field_uC_per_cm2": 111.5, "upward_displacement_field_uC_per_cm2": 114.3, "strain_across_the_film_percent": 0.8}, "r²SCAN+rVV10_cation_planes_from_the_bottom": {"height_A": [0.0, 2.47, 4.95, 7.46, 9.96, 12.45, 14.93, 17.46], "cations'_offset_above_their_layer's_anions_A": [0.63, 0.52, 0.53, 0.54, 0.54, 0.53, 0.52, 0.58], "that_offset_in_the_bulk_A": [0.5, 0.5, 0.5, 0.5, 0.5, 0.5, 0.5, 0.5], "states_at_the_Fermi_level_per_eV_and_cation": [0.091, 0.012, 0.0016, 0.00017, 0.00011, 0.00035, 0.0031, 0.021], "cations'_mean_Bader_charge_e": [2.14, 2.23, 2.23, 2.23, 2.22, 2.22, 2.23, 2.05]}, "r²SCAN+rVV10_interfaces": {"bottom": {"outermost_cations_to_the_electrode's_first_plane_A": 2.46, "that_plane's_buckling_A": 0.06, "outermost_non-metals'_heights_beyond_those_cations_A": {"N": [0.2, 0.83, 0.87]}, "contacts_from_the_film_to_the_electrode": [{"pair": "N–Ti", "per_nm2": 25.3, "shortest_and_mean_A": [2.23, 2.29]}, {"pair": "Al–Ti", "per_nm2": 14.5, "shortest_and_mean_A": [2.61, 2.87]}, {"pair": "Sc–Ti", "per_nm2": 14.5, "shortest_and_mean_A": [2.69, 3.18]}], "Bader_charge_of_the_electrode's_nearer_half_e_per_nm2": 5.8, "outermost_non-metals'_mean_Bader_charges_e": {"N": -2.18}, "search": "Of 192 structures relaxed on PET-MAD, no other was distinct and low enough to try in DFT."}, "top": {"outermost_cations_to_the_electrode's_first_plane_A": 2.67, "that_plane's_buckling_A": 0.02, "outermost_non-metals'_heights_beyond_those_cations_A": {"N": [-0.59, -0.58, -0.56]}, "contacts_from_the_film_to_the_electrode": [{"pair": "Al–Al", "per_nm2": 3.6, "shortest_and_mean_A": [2.74, 2.74]}, {"pair": "Sc–Al", "per_nm2": 10.9, "shortest_and_mean_A": [3.08, 3.09]}], "Bader_charge_of_the_electrode's_nearer_half_e_per_nm2": -3.12, "outermost_non-metals'_mean_Bader_charges_e": {"N": -2.23}, "search": "PET-MAD relaxed 192 structures, and DFT tried 2. In J/m² over the chosen one they had 0.00, 0.06 in r²SCAN+rVV10, roughly, and 0.00, 0.05 on PET-MAD."}}, "r²SCAN+rVV10_structure": {"formula": "N36Sc8Al20Ti12", "cell_A": [[5.636, 0.0, 0.0], [-2.818, 4.905, 0.0], [1.579, -0.823, 30.062]], "atoms_x_y_z_A": "Ti -1.07 3.27 -4.95; Ti 0.34 0.81 -4.94; Ti 1.74 3.26 -4.94; Ti 3.15 0.81 -4.94; N 4.55 1.63 -3.70; N 3.14 4.11 -3.69; N 0.32 4.07 -3.68; N 1.76 1.62 -3.67; Ti 1.72 4.90 -2.48; Ti 3.16 2.51 -2.47; Ti 0.31 2.42 -2.46; Ti -1.07 4.89 -2.42; N 1.72 3.10 -0.87; N 4.55 1.77 -0.83; N -0.85 4.89 -0.20; Al 2.80 1.65 -0.01; Al -0.03 3.23 0.00; Sc 2.73 4.89 0.01; N 2.96 1.84 1.83; N 0.15 3.06 1.84; N 2.68 4.90 2.16; Sc -0.84 4.90 2.34; Al -0.93 1.69 2.53; Al 1.89 3.21 2.53; N -1.01 1.80 4.38; N 1.81 3.10 4.39; N -0.75 4.90 4.50; Sc 2.79 4.90 4.86; Al 0.03 3.23 5.00; Al 2.85 1.66 5.00; N 0.10 3.13 6.87; N 2.92 1.77 6.87; N 2.70 4.90 7.02; Sc -0.87 4.90 7.43; Al -0.93 1.67 7.47; Al 1.89 3.23 7.47; N -1.00 1.77 9.35; N 1.81 3.13 9.35; N -0.78 4.90 9.57; Sc 2.76 4.90 9.93; Al 0.03 3.21 9.97; Al 2.85 1.68 9.97; N 0.12 3.11 11.84; N 2.94 1.78 11.84; N 2.69 4.90 12.08; Sc -0.83 4.90 12.38; Al 1.88 3.20 12.48; Al -0.93 1.69 12.49; N 1.80 3.09 14.35; N -1.01 1.79 14.36; N -0.75 4.90 14.50; Sc 2.79 4.89 14.82; Al 0.04 3.23 14.98; Al 2.85 1.66 14.99; N 0.10 3.12 16.88; N 2.91 1.77 16.88; N 2.67 4.89 16.91; Al -0.93 1.63 17.41; Al 1.89 3.25 17.47; Sc -0.92 4.90 17.51; Al 0.50 4.09 20.13; Al -2.31 4.07 20.13; Al 1.90 1.61 20.13; Al -0.91 1.62 20.15; N 1.92 4.89 21.21; N 0.50 2.45 21.21; N 3.31 2.43 21.22; N -0.91 4.89 21.28; Ti 1.90 3.26 22.60; Ti 0.50 0.81 22.62; Ti 3.32 0.80 22.62; Ti -0.91 3.26 22.62; N 1.91 1.62 23.85; N 0.50 4.07 23.85; N -2.32 4.07 23.86; N -0.91 1.62 23.86"}}, "polarised_downwards": {"outcome": "It stays polar, with 105% of the bulk's polarisation across its middle.", "between_the_outermost_cation_planes_A": 17.45, "barriers_at_the_bottom_and_top_eV": {"HSE06's edges on r²SCAN+rVV10's line-up": {"for_electrons": [2.05, 0.92], "for_holes": [2.15, 3.29]}, "r²SCAN+rVV10": {"for_electrons": [1.72, 0.58], "for_holes": [1.58, 2.71]}, "PBEsol": {"for_electrons": [1.44, 0.36], "for_holes": [1.37, 2.44]}, "LDA": {"for_electrons": [1.39, 0.33], "for_holes": [1.37, 2.43]}, "RPBE": {"for_electrons": [1.55, 0.47], "for_holes": [1.4, 2.48]}, "TASK": {"for_electrons": [2.06, 0.91], "for_holes": [1.87, 3.03]}, "PBEsol_on_a_finer_k-mesh": {"for_electrons": [1.45, 0.37], "for_holes": [1.36, 2.44]}}, "r²SCAN+rVV10_in_the_middle": {"upward_polarisation_of_its_structure_at_no_field_uC_per_cm2": -111.3, "upward_displacement_field_uC_per_cm2": -114.5, "strain_across_the_film_percent": 0.7}, "r²SCAN+rVV10_cation_planes_from_the_bottom": {"height_A": [0.0, 2.51, 4.99, 7.49, 9.99, 12.49, 14.97, 17.45], "cations'_offset_above_their_layer's_anions_A": [-0.56, -0.52, -0.53, -0.54, -0.53, -0.53, -0.57, -1.19], "that_offset_in_the_bulk_A": [-0.5, -0.5, -0.5, -0.5, -0.5, -0.5, -0.5, -0.5], "states_at_the_Fermi_level_per_eV_and_cation": [0.041, 0.011, 0.0016, 0.00033, 0.00021, 0.00094, 0.01, 0.021], "cations'_mean_Bader_charge_e": [1.72, 2.22, 2.23, 2.23, 2.23, 2.23, 2.19, 1.35]}, "r²SCAN+rVV10_interfaces": {"bottom": {"outermost_cations_to_the_electrode's_first_plane_A": 2.58, "that_plane's_buckling_A": 0.26, "outermost_non-metals'_heights_beyond_those_cations_A": {"N": [-0.59, -0.58, -0.51]}, "contacts_from_the_film_to_the_electrode": [{"pair": "Sc–Ti", "per_nm2": 25.3, "shortest_and_mean_A": [2.78, 3.67]}, {"pair": "Al–Ti", "per_nm2": 21.7, "shortest_and_mean_A": [2.96, 3.0]}], "Bader_charge_of_the_electrode's_nearer_half_e_per_nm2": 0.14, "outermost_non-metals'_mean_Bader_charges_e": {"N": -2.23}, "search": "PET-MAD relaxed 192 structures, and DFT tried 4. In J/m² over the chosen one they had 0.00, 0.58, 0.59, 0.72 in r²SCAN+rVV10, roughly, and 0.00, 0.15, 0.19, 0.21 on PET-MAD."}, "top": {"outermost_cations_to_the_electrode's_first_plane_A": 2.35, "that_plane's_buckling_A": 0.14, "outermost_non-metals'_heights_beyond_those_cations_A": {"N": [1.14, 1.17, 1.27]}, "contacts_from_the_film_to_the_electrode": [{"pair": "N–Al", "per_nm2": 32.6, "shortest_and_mean_A": [1.93, 2.01]}, {"pair": "Al–Al", "per_nm2": 14.5, "shortest_and_mean_A": [2.39, 2.73]}, {"pair": "Sc–Al", "per_nm2": 10.9, "shortest_and_mean_A": [2.83, 2.89]}], "this_face_has_reacted": "The electrode took 3 of the film's N in each cell, against 3 of its cations in a plane.", "Bader_charge_of_the_electrode's_nearer_half_e_per_nm2": 16.32, "outermost_non-metals'_mean_Bader_charges_e": {"N": -2.26}, "search": "PET-MAD relaxed 192 structures, and DFT tried 3. In J/m² over the chosen one they had 0.07, 0.29, 0.00 in r²SCAN+rVV10, roughly, and -0.30, -0.02, 0.00 on PET-MAD."}}, "r²SCAN+rVV10_structure": {"formula": "N36Sc8Al20Ti12", "cell_A": [[5.636, 0.0, 0.0], [-2.818, 4.905, 0.0], [0.633, -0.526, 29.864]], "atoms_x_y_z_A": "N 2.29 2.44 -6.34; N -1.94 4.89 -6.34; N -0.53 2.44 -6.34; N 0.88 4.89 -6.33; Ti 2.28 0.81 -5.07; Ti 0.88 3.25 -5.07; Ti 5.12 0.81 -5.07; Ti 3.70 3.26 -5.05; N -0.55 4.08 -3.81; N 3.71 1.64 -3.81; N 2.30 4.06 -3.81; N 0.88 1.62 -3.80; Ti 0.88 4.89 -2.75; Ti -0.50 2.46 -2.56; Ti 2.29 2.41 -2.54; Ti 0.83 0.00 -2.49; Al 0.93 1.65 -0.02; Al 3.76 3.26 -0.01; Sc 0.90 4.90 0.03; N -2.63 4.90 0.51; N 2.71 1.81 0.58; N -0.10 3.10 0.59; Al 2.79 1.69 2.46; Al -0.03 3.22 2.46; Sc 0.06 0.00 2.60; N 3.58 0.00 2.89; N 3.84 3.11 3.10; N 1.02 1.80 3.10; Al 3.76 3.22 4.97; Al 0.94 1.70 4.97; Sc 3.66 0.00 5.03; N 0.12 0.00 5.38; N 2.71 1.78 5.60; N -0.10 3.13 5.60; Al 2.79 1.68 7.48; Al -0.03 3.23 7.48; Sc 0.05 0.00 7.52; N 3.61 0.00 7.91; N 3.83 3.14 8.09; N 1.01 1.77 8.09; Al 3.76 3.24 9.96; Al 0.94 1.67 9.96; Sc 3.70 0.01 10.06; N 0.15 0.01 10.45; N -0.10 3.12 10.56; N 2.72 1.79 10.57; Al -0.03 3.23 12.42; Al 2.80 1.69 12.43; Sc 0.05 0.00 12.61; N 3.57 0.00 12.86; N 3.86 3.09 13.09; N 1.03 1.84 13.09; Al 0.91 1.70 14.93; Al 3.72 3.20 14.95; Sc 0.79 4.89 15.03; N 0.11 0.00 15.21; N 2.65 1.82 15.67; N -0.20 3.01 15.73; Sc -0.02 0.20 17.39; Al 0.26 3.65 17.45; Al 2.93 1.68 17.51; N 2.91 3.44 18.59; N 1.52 1.08 18.62; N 4.32 1.14 18.72; Al -1.31 4.35 19.75; Al 0.11 1.91 19.76; Al 1.52 4.37 19.80; Al 2.93 1.91 19.89; N 0.11 0.26 20.91; N 1.50 2.73 20.93; N 2.92 0.25 20.93; N -1.29 2.75 20.94; Ti 1.51 1.09 22.27; Ti 4.34 1.09 22.27; Ti 2.92 3.55 22.28; Ti 0.10 3.55 22.28"}}, "notes_on_the_results": {"doubts": ["With the film polarised downwards, the top face reacted in the search and isn't abrupt, as the electrode took 3 of the film's N in each cell, against 3 of its cations in a plane."]}, "run_times": ["r²SCAN+rVV10 relaxation of the film's bulk crystal in VASP (12 atoms): 1,844 s on 32 vCPUs (AMD EPYC).", "r²SCAN+rVV10, PBEsol, LDA, RPBE, TASK band edges of the film's bulk crystal in VASP (12 atoms): 82 s on 32 vCPUs (Intel Xeon).", "HSE06 band edges of the film's bulk crystal in VASP (12 atoms): 927 s on 32 vCPUs (AMD EPYC).", "r²SCAN+rVV10 Berry phases and PBEsol optical permittivity of the film's bulk crystal in VASP (12 atoms): 672 s on 32 vCPUs (AMD EPYC).", "r²SCAN+rVV10 relaxation of an electrode's bulk crystal in VASP (8 atoms): 752 s on 16 vCPUs (AMD EPYC).", "search for an interface's structure with the learned potential PET-MAD, 4 runs (52 atoms): 140 to 311 s each on 32 vCPUs (AMD EPYC, Intel Xeon).", "first relaxation of a capacitor with the learned potential PET-MAD, 12 runs (64 to 76 atoms): 12 to 21 s each on 8 vCPUs (AMD EPYC, Intel Xeon).", "r²SCAN+rVV10 relaxation of a capacitor in VASP, with steps from PET-MAD, 12 runs (64 to 76 atoms): 811 to 1,923 s each on 32 vCPUs (AMD EPYC, Intel Xeon).", "r²SCAN+rVV10 single point of a capacitor in VASP, with Bader charges by critic2, 3 runs (76 atoms): 436 to 509 s each on 32 vCPUs (AMD EPYC).", "PBEsol, LDA, RPBE single points of a capacitor in VASP, 3 runs (76 atoms): 366 to 506 s each on 32 vCPUs (AMD EPYC, Intel Xeon).", "PBEsol single point of a capacitor in VASP, 3 runs (76 atoms): 261 to 373 s each on 32 vCPUs (AMD EPYC).", "r²SCAN+rVV10 single point of a capacitor with spin in VASP, 3 runs (76 atoms): 971 to 1,265 s each on 32 vCPUs (AMD EPYC, Intel Xeon).", "TASK single point of a capacitor in VASP, 3 runs (76 atoms): 436 to 473 s each on 32 vCPUs (AMD EPYC, Intel Xeon).", "r²SCAN+rVV10 band edges and Berry phase of a crystal that repeats the film's middle in VASP, 3 runs (12 atoms): 91 to 128 s each on 32 vCPUs (AMD EPYC)."]}